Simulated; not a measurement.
{"formula": "Cs2UO2(P2O7)", "space_group": "Pmmn", "property": "a calculation that gave no result", "of": {"calculation": "the study of doping limits"}, "method": {"name": "the study of doping limits, for the crystal as relaxed in r²SCAN", "program": "VASP 6.6.1"}, "notes": ["The remaining notes are on the crystal's structure and ground state.", "Where empty 5f levels set the gap, that in r²SCAN can be far narrower than a hybrid functional's, and we haven't tested it against measurement.", "With spin–orbit coupling a gap in r²SCAN is usually too narrow, so it needn't be nearer the real one than the gap without."], "caution": "The crystal's structure or ground state is in some doubt; see the notes after the results.", "structure": {"origin_choice": 2, "cell": {"a": 12.691, "b": 12.835, "c": 6.192}, "sites": [["Cs", "4e", 0.25, 0.0737, 0.4832], ["Cs", "4f", 0.5719, 0.25, 0.4926], ["U", "4c", 0, 0, 0], ["P", "4e", 0.25, 0.6328, 0.9938], ["P", "4f", 0.1313, 0.25, 0.9879], ["O", "2a", 0.25, 0.25, 0.0862], ["O", "2b", 0.25, 0.75, 0.0909], ["O", "4e", 0.25, 0.6331, 0.754], ["O", "4f", 0.1325, 0.25, 0.7483], ["O", "8g", 0.0453, 0.0118, 0.7274], ["O", "8g", 0.0811, 0.1535, 0.0942], ["O", "8g", 0.1515, 0.5849, 0.1004]], "relaxed_in": "r²SCAN", "starting_structure": "a calculated one from the Materials Project"}, "ground_state": {"method": "r²SCAN", "program": "our DFT code", "energy_above_hull_meV_per_atom": 0, "magnetic_order": "none"}, "notes_on_the_results": {"notes": ["It was stopped before it finished.", "The remaining notes are on the crystal's structure and ground state.", "The ground state's band edges weren't searched for again with spin–orbit coupling, so its gap with that may be too wide."]}, "run_times": {"this_calculation": ["Our DFT code, r²SCAN single point (56 atoms, 12 k-points): 32 s on 4 vCPUs (AMD EPYC).", "Our DFT code, HSE06 single point with band energies (56 atoms, 6 k-points, bands at 1 k-point): 3.2 min on 32 vCPUs (AMD EPYC).", "Our DFT code, r²SCAN DFPT Γ-point phonons, permittivity and Born charges with their ground state (56 atoms, 24 k-points, 96-point k-mesh for the field's response in a reduced basis): 73 min on 32 vCPUs (AMD EPYC).", "Our DFT code, r²SCAN single point with band energies (56 atoms, 45 k-points, bands at 4 k-points): 20 s on 16 vCPUs (AMD EPYC).", "pydefect, finite-size charge corrections, 218 runs: 2 to 5 s each on 4 vCPUs, summing to 11 min."]}}